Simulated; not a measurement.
{"material": "amorphous SiO₂/largely crystalline HfO₂ with an oxide layer of 75% Tl and 25% Al", "family": "dipole layers between amorphous silica and largely crystalline hafnia", "design": {"dopant": "Al", "codopant": "Tl", "share": 75}, "added_cations_1e14_per_cm2": {"Al": 1.81, "Tl": 5.44}, "method": "Learned potentials made this structure. NEP89 quenched the two films, and PET-MAD relaxed them, and then, with every mass set to 25 u, melted the middle of the stack at 5000 K, held it at 3200 K for 4.5 ps, cooled it to 1400 K in 9 ps and then to 100 K, and relaxed it. r²SCAN at 500 eV (PAW, Γ point, dipole correction) then relaxed it for up to 12 steps, towards 0.12 eV/Å. Atoms tagged 0 stayed where the potentials put them, and those tagged 2 moved as one body. The undoped stacks' and crystalline oxides' values were calculated beforehand in the DFT code, with the same PAW files. A threshold shift is the vacuum step of a blank, which is the same stack with a layer of HfO₂, less this stack's.", "check_against_measurements": "This method missed its check: for six elements, differences between mean shifts were 0.32 V off, where 0.25 was allowed and predicting no change gives 0.44. That supports a large change's direction, and not its size. The other quantities are unchecked. Measured with Al alone, in other stacks: +40 mV for each 10¹⁴/cm² (Suarez-Segovia et al., IEEE Electron Device Letters), and +0.12 V for 0.56 nm of its oxide (Zheng et al., IEEE Transactions on Electron Devices, 2022). No measured shift was compared for Tl.", "limits": "There is no silicon channel, gate metal or fixed charge, and the layer was put at the interface by hand. The potentials have no explicit long-range electrostatics. PET-MAD's energies favour large dipoles more than r²SCAN's do, so it probably exaggerates differences between layers. The slab's free faces can set its gap. The melt's height is fixed by an assumed volume for each oxide, which the added thickness mostly repeats.", "note": "This is one small glass. Its step scatters from glass to glass by 0.6 to 1.2 V, depending on the layer, so only the mean of many is a prediction. A state's shares are as the DFT code divides it among the atoms, and another division would give other shares.", "zero_of_the_shifts": "The blank only adds HfO₂ to HfO₂, which should shift nothing, yet its vacuum step lies 0.26 ± 0.05 V from that of the stack with no layer, for an unknown cause. So the zero of these shifts is unsure by about that much, and those from the blank were mostly more negative than the measured ones.", "threshold_shift_of_all_cells_V": {"mean": -1.077, "standard_error": 0.091, "cells": 123, "mean_from_the_stack_with_no_layer": -0.815}, "r2SCAN": {"vacuum_step_hafnia_less_silica_eV": -1.189, "slab_gap_eV": 3.622, "highest_filled_state_shares": {"O": 0.64, "Si": 0.02, "Hf": 0.01, "Tl": 0.32, "Al": 0.0}, "lowest_empty_state_shares": {"O": 0.32, "Si": 0.01, "Hf": 0.11, "Tl": 0.56, "Al": 0.01}, "threshold_shift_V": -0.651, "largest_force_left_eV_per_angstrom": 0.062, "dopants": {"Al": {"effective_coordination_number": 3.98, "oxygen_bond_angstrom": 1.77, "share_of_its_oxygens_on_Si": 0.25, "share_of_its_oxygens_on_Hf": 0.75}, "Tl": {"effective_coordination_number": 3.76, "oxygen_bond_angstrom": 2.703, "share_of_its_oxygens_on_Si": 0.48, "share_of_its_oxygens_on_Hf": 0.57}}, "Si_O_Si_bridges": 46, "oxygens_on_one_Si": 5, "O_O_bonds": 0}, "structure_from_the_learned_potentials": {"cell_angstrom": [10.5, 10.5, 29.0], "elements": "O Si O Si O O Si Si O Si O Si O O O O Si O O O O Si Si O O O Si O O O O O Si O O O O Si O O O O Si O O Si Si Si O O O Si O O Si O O O O O O Si Si O O O O O Si Si Si Si O Hf O O Hf O O O Hf Hf O O O Hf O Hf O Hf O O Hf O O O O Hf O O O O O Hf Hf O O Hf Hf O O Hf Hf O Hf O O Hf O O O O O O O O Hf O Hf O Hf O O O O O O Hf O O O Hf Hf Hf O O Tl Tl Al Al O Tl Tl O Tl O Tl O", "tags": "00111000011111000101011110011001010101110110101111110011011000000000001111222222211212111121222212111111212122222222212111122221112212121111211111111111111111", "positions_angstrom": [[10.264, 2.8, 5.386], [2.263, 7.018, 6.931], [4.377, 2.692, 12.705], [8.395, 1.449, 13.76], [3.743, 9.512, 9.667], [3.798, 2.827, 8.176], [10.419, 5.594, 7.426], [8.931, 3.667, 5.895], [3.517, 6.931, 5.928], [5.455, 7.969, 11.582], [3.706, 5.204, 12.795], [4.073, 2.516, 9.733], [8.534, 4.533, 11.488], [5.179, 1.329, 10.014], [2.628, 7.058, 8.511], [5.298, 7.05, 7.752], [6.586, 6.3, 8.344], [9.976, 0.938, 13.55], [7.691, 7.498, 8.409], [8.722, 6.682, 10.633], [1.378, 5.684, 6.748], [0.483, 1.33, 12.332], [4.118, 9.605, 13.684], [8.939, 2.49, 9.797], [0.501, 0.215, 11.118], [4.754, 1.205, 6.234], [3.985, 2.627, 6.571], [6.026, 9.288, 10.767], [1.927, 1.573, 13.026], [5.816, 10.239, 8.205], [1.142, 0.468, 6.017], [4.951, 8.351, 13.076], [9.658, 3.0, 8.456], [3.956, 0.124, 12.424], [2.437, 2.69, 6.023], [6.221, 4.666, 12.146], [10.167, 6.987, 8.203], [7.326, 5.642, 11.205], [4.407, 3.926, 10.424], [7.61, 0.056, 13.96], [7.506, 3.908, 5.109], [1.629, 8.398, 10.492], [5.207, 10.227, 9.71], [3.308, 9.922, 7.327], [10.486, 2.784, 11.8], [5.055, 7.336, 6.164], [0.6, 9.563, 9.946], [9.049, 7.492, 9.293], [6.508, 5.611, 9.785], [8.012, 2.06, 12.289], [9.593, 8.948, 9.828], [4.689, 4.194, 12.024], [1.452, 8.335, 6.423], [1.031, 9.946, 8.423], [3.072, 8.024, 9.791], [2.847, 1.894, 10.643], [5.306, 8.948, 5.941], [4.19, 7.302, 10.753], [6.723, 7.045, 11.962], [5.923, 6.235, 5.299], [10.247, 4.506, 8.609], [1.723, 9.815, 7.001], [6.281, 4.722, 5.87], [6.855, 5.044, 7.359], [4.933, 3.802, 5.942], [8.547, 2.899, 7.278], [9.44, 5.187, 6.205], [0.447, 2.175, 7.871], [0.943, 2.064, 6.302], [4.836, 10.209, 6.899], [3.322, 1.586, 12.185], [8.926, 3.009, 11.341], [0.632, 7.602, 20.031], [0.426, 9.006, 18.551], [0.596, 6.349, 23.828], [0.591, 8.791, 23.889], [9.346, 2.403, 23.467], [2.342, 6.398, 21.869], [4.092, 6.348, 23.826], [2.343, 1.151, 21.885], [2.342, 7.644, 23.458], [4.481, 4.002, 18.218], [5.282, 3.25, 16.471], [9.342, 9.123, 22.076], [8.976, 8.018, 18.622], [5.845, 2.403, 23.467], [4.086, 10.446, 20.315], [5.653, 1.275, 19.769], [5.032, 10.274, 14.847], [2.292, 6.263, 19.726], [5.84, 6.402, 21.868], [5.686, 5.57, 17.999], [0.595, 4.986, 22.351], [2.343, 3.869, 22.07], [7.594, 8.791, 23.891], [0.594, 3.548, 23.886], [7.548, 0.334, 20.036], [9.343, 7.647, 23.459], [8.765, 2.6, 18.142], [1.602, 6.246, 15.498], [3.915, 8.434, 16.728], [7.233, 0.696, 16.647], [4.156, 5.059, 20.175], [7.569, 9.522, 18.124], [4.093, 10.238, 22.367], [3.891, 7.549, 19.788], [9.346, 6.399, 21.872], [9.564, 6.265, 19.644], [7.594, 10.239, 22.369], [5.845, 3.874, 22.072], [7.594, 1.106, 23.844], [2.344, 2.401, 23.467], [0.593, 10.238, 22.368], [9.347, 3.869, 22.068], [7.597, 4.985, 22.349], [0.597, 1.104, 23.844], [4.091, 8.789, 23.887], [9.487, 1.4, 19.629], [4.094, 1.103, 23.843], [7.241, 8.702, 16.3], [3.793, 2.287, 19.2], [6.26, 2.891, 18.813], [0.756, 2.255, 19.245], [5.844, 9.127, 22.08], [7.597, 3.548, 23.882], [5.844, 1.155, 21.885], [5.842, 7.645, 23.458], [0.58, 9.139, 16.508], [4.191, 9.083, 18.549], [8.204, 2.514, 14.985], [4.093, 4.985, 22.35], [2.342, 9.124, 22.076], [7.655, 5.6, 20.153], [9.344, 1.15, 21.886], [6.226, 8.262, 19.023], [7.592, 6.351, 23.822], [2.328, 10.093, 18.431], [2.255, 1.103, 19.782], [0.644, 5.088, 20.281], [2.694, 9.1, 14.216], [4.093, 3.546, 23.883], [7.23, 2.611, 16.869], [2.132, 8.158, 15.905], [5.806, 6.461, 19.745], [0.497, 10.4, 20.255], [9.461, 0.0, 18.204], [8.956, 8.508, 12.663], [0.158, 1.915, 16.506], [6.705, 10.076, 15.358], [1.242, 5.722, 17.137], [1.771, 7.306, 17.917], [8.008, 6.34, 16.343], [4.97, 5.955, 14.718], [5.551, 0.041, 18.213], [1.366, 5.642, 12.832], [10.126, 5.567, 17.797], [3.584, 1.475, 15.973], [2.574, 4.872, 17.99]]}, "structure_after_r2SCAN": {"cell_angstrom": [10.5, 10.5, 29.0], "elements": "O Si O Si O O Si Si O Si O Si O O O O Si O O O O Si Si O O O Si O O O O O Si O O O O Si O O O O Si O O Si Si Si O O O Si O O Si O O O O O O Si Si O O O O O Si Si Si Si O Hf O O Hf O O O Hf Hf O O O Hf O Hf O Hf O O Hf O O O O Hf O O O O O Hf Hf O O Hf Hf O O Hf Hf O Hf O O Hf O O O O O O O O Hf O Hf O Hf O O O O O O Hf O O O Hf Hf Hf O O Tl Tl Al Al O Tl Tl O Tl O Tl O", "tags": "00111000011111000101011110011001010101110110101111110011011000000000001111222222211212111121222212111111212122222222212111122221112212121111211111111111111111", "positions_angstrom": [[10.264, 2.8, 5.386], [2.263, 7.018, 6.931], [4.312, 2.661, 12.68], [8.262, 1.277, 13.637], [3.743, 9.501, 9.657], [3.798, 2.827, 8.176], [10.419, 5.594, 7.426], [8.931, 3.667, 5.895], [3.517, 6.931, 5.928], [5.462, 7.944, 11.556], [3.591, 5.162, 12.724], [4.056, 2.495, 9.73], [8.464, 4.482, 11.538], [5.158, 1.311, 10.028], [2.628, 7.058, 8.511], [5.298, 7.05, 7.752], [6.586, 6.3, 8.344], [9.856, 0.778, 13.45], [7.691, 7.498, 8.409], [8.72, 6.607, 10.611], [1.378, 5.684, 6.748], [0.412, 1.269, 12.307], [3.97, 9.498, 13.599], [8.925, 2.49, 9.783], [0.497, 0.205, 11.07], [4.754, 1.205, 6.234], [3.985, 2.627, 6.571], [6.028, 9.271, 10.755], [1.849, 1.541, 13.007], [5.816, 10.239, 8.205], [1.142, 0.468, 6.017], [4.898, 8.302, 13.027], [9.658, 3.0, 8.456], [3.843, 0.074, 12.383], [2.437, 2.69, 6.023], [6.148, 4.672, 12.148], [10.167, 6.987, 8.203], [7.289, 5.612, 11.203], [4.388, 3.907, 10.406], [7.461, -0.112, 13.807], [7.506, 3.908, 5.109], [1.64, 8.38, 10.491], [5.206, 10.215, 9.711], [3.308, 9.922, 7.327], [10.397, 2.739, 11.844], [5.055, 7.336, 6.164], [0.602, 9.532, 9.935], [9.046, 7.466, 9.303], [6.489, 5.593, 9.774], [7.92, 1.956, 12.193], [9.6, 8.908, 9.85], [4.626, 4.174, 12.006], [1.452, 8.335, 6.423], [1.031, 9.946, 8.423], [3.084, 8.014, 9.786], [2.808, 1.883, 10.615], [5.306, 8.948, 5.941], [4.216, 7.272, 10.706], [6.738, 7.034, 11.946], [5.923, 6.235, 5.299], [10.247, 4.506, 8.609], [1.723, 9.815, 7.001], [6.281, 4.722, 5.87], [6.855, 5.044, 7.359], [4.933, 3.802, 5.942], [8.547, 2.899, 7.278], [9.44, 5.187, 6.205], [0.447, 2.175, 7.871], [0.943, 2.064, 6.302], [4.836, 10.209, 6.899], [3.25, 1.557, 12.162], [8.855, 2.963, 11.335], [0.426, 7.183, 19.781], [0.222, 8.61, 18.314], [0.398, 5.927, 23.591], [0.392, 8.368, 23.652], [9.147, 1.981, 23.23], [2.143, 5.976, 21.632], [3.893, 5.926, 23.589], [2.144, 0.728, 21.648], [2.143, 7.222, 23.221], [4.269, 3.614, 18.029], [5.101, 2.896, 16.294], [9.144, 8.701, 21.839], [8.773, 7.615, 18.37], [5.646, 1.98, 23.23], [3.89, 10.02, 20.075], [5.446, 0.863, 19.537], [4.845, 10.162, 14.797], [2.09, 5.868, 19.484], [5.641, 5.98, 21.632], [5.482, 5.183, 17.778], [0.397, 4.563, 22.114], [2.144, 3.446, 21.833], [7.395, 8.369, 23.654], [0.395, 3.125, 23.649], [7.345, -0.079, 19.805], [9.144, 7.224, 23.223], [8.558, 2.271, 18.056], [1.43, 5.964, 15.228], [3.754, 8.03, 16.47], [7.096, 0.435, 16.523], [3.954, 4.65, 19.941], [7.385, 9.16, 17.916], [3.894, 9.815, 22.13], [3.699, 7.142, 19.551], [9.147, 5.976, 21.635], [9.371, 5.843, 19.39], [7.396, 9.816, 22.133], [5.646, 3.451, 21.835], [7.396, 0.683, 23.607], [2.145, 1.978, 23.23], [0.394, 9.815, 22.131], [9.148, 3.446, 21.831], [7.398, 4.563, 22.112], [0.398, 0.681, 23.607], [3.893, 8.367, 23.651], [9.297, 1.008, 19.438], [3.896, 0.681, 23.606], [7.079, 8.449, 16.042], [3.585, 1.869, 18.965], [6.034, 2.523, 18.655], [0.57, 1.834, 19.046], [5.646, 8.705, 21.843], [7.398, 3.126, 23.645], [5.645, 0.732, 21.648], [5.644, 7.223, 23.221], [0.349, 8.769, 16.271], [4.009, 8.67, 18.304], [8.07, 2.303, 14.884], [3.894, 4.562, 22.114], [2.144, 8.701, 21.84], [7.46, 5.198, 19.911], [9.146, 0.727, 21.649], [6.034, 7.855, 18.762], [7.393, 5.928, 23.585], [2.143, 9.686, 18.168], [2.064, 0.673, 19.547], [0.447, 4.68, 20.035], [2.538, 8.933, 14.05], [3.894, 3.124, 23.646], [7.065, 2.344, 16.741], [1.944, 7.859, 15.665], [5.614, 6.071, 19.514], [0.319, 9.968, 20.026], [9.274, -0.376, 17.995], [9.023, 8.377, 12.771], [-0.042, 1.496, 16.337], [6.537, 9.886, 15.2], [1.08, 5.393, 16.858], [1.599, 6.948, 17.669], [7.881, 6.073, 16.124], [4.806, 5.836, 14.777], [5.356, -0.358, 17.974], [1.258, 5.466, 12.531], [9.969, 5.212, 17.523], [3.314, 1.287, 15.823], [2.382, 4.506, 17.723]]}, "run_times": ["melt and quench of 2 cells with the learned potential PET-MAD, 64 runs (158 atoms): 2,006 to 5,754 s each on 4 vCPUs (AMD EPYC, Intel Xeon).", "r²SCAN relaxation, 123 runs (158 atoms): 98 to 1,261 s each on 16 vCPUs (AMD EPYC, Intel Xeon).", "HSE06 single point, 4 runs (158 atoms): 378 to 661 s each on 16 vCPUs (AMD EPYC, Intel Xeon)."]}